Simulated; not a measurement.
{"property": "capture of carriers at a defect's level", "host": "monoclinic HfO₂", "formula": "HfO2", "space_group": "P2_1/c", "defect": "Ca on a site of Hf next to Nb on a site of Hf", "symbol": "Ca_Hf–Nb_Hf", "level": "(+1/0)", "method": "Every value is calculated by DFT, and not measured, in our plane-wave PAW DFT code. Each is under its method's name: the screened hybrid HSE06; DD-r²SCAN, which is r²SCAN with a share of 1/ε∞ = 0.22 of unscreened exact exchange; the middle-range hybrid HISS; or plain r²SCAN, whose gap is too narrow. The cell has 144 sites, on r²SCAN's lattice, with one mean-value k-point and smooth cutoffs centred on 510 eV (HSE06 and HISS) and 540 eV (DD-r²SCAN and r²SCAN). Each charge's start came from a search of many sites, shapes and spins in r²SCAN and HSE06, on an earlier build. HSE06 relaxed those starts. To find two states that a downhill path joins, one charge's structure is then given the other charge and relaxed. Each method relaxed both states at those spins, and followed each along the line through the minima, with closed shells kept unpolarised. Lower electronic states were searched for at both minima's structures, and not at the other points. The points take a looser SCF tolerance than the default, which moved a test's energy by under 0.2 meV. Where the carrier leaves its orbital on the defect, the difference of the two curves is extended as a straight line. Levels have Kumagai and Oba's correction (Phys. Rev. B 89, 195205), and count from that method's own band edges. The ions beyond the cell are added, as a second vibration that a point charge displaces, to the relaxation energies, Huang–Rhys factors, light, barriers and cross-sections. Cross-sections follow Alkauskas, Yan and Van de Walle (Phys. Rev. B 90, 075202), on each method's anharmonic curves. All take HSE06's electron–phonon coupling with the bands within 26 meV of the edge, uncorrected for the cell's charge, and a point charge's Sommerfeld factor at HSE06's harmonic mean mass. That analysis is by our own code. There is no spin–orbit coupling, dispersion term, vibrational entropy or narrowing of the gap by vibrations.", "lab_check": {"result": "This kind missed most of the marks that were set before it was compared with measurements. Only its levels passed. The figures are HSE06's, mostly for Si, Ge and GaN, and no gate oxide or silicon nitride was checked.", "levels": "Passed in HSE06 and DD-r²SCAN, and missed in the other two. 55 of 57 were found, and missed by 0.13 eV on average (10% of the gap), and by up to 0.67. DD-r²SCAN's missed by 0.13, HISS's by 0.18 and r²SCAN's by 0.28. Differences within a host missed by 0.14 eV, which is 90% of their mean size, though those over 0.2 eV had the right sign in 93% of pairs. The only three in oxides (Ga₂O₃ and ZnO) were all about 0.4 eV too shallow (34 to 71% of their depth). HSE06's gaps of GaN and AlN are 8% too narrow, and the other hybrids' 5 to 16% too wide. Oxides' gaps may be further off.", "relaxation_energies": "Missed. 20 were too large by 0.17 eV on average (53% of the measured mean), as an offset and not a factor, and the other hybrids' were larger still. In GaN about 0.07 eV of that comes from how the measured ones are defined. Changes within a host were good to 28%, and those over 0.1 eV had the right sign in 96% of pairs. Ten phonon energies were 37% too low, largely as they leave out the ions beyond the cell.", "light": "Missed. All 16 energies were too low, by 0.45 eV on average (17%; DD-r²SCAN's missed by 12% and HISS's by 11%) and by up to 1.3 in ZnO, though changes over 0.2 eV within a host all had the right sign. Ten widths in GaN were within 11% on average, but their order was unreliable.", "cross_sections": "Missed badly. 30 of 44 got a value. The 16 that release under three times their relaxation energy were off by a median factor of 10, and by up to 10⁵. The other 14 were off by a median factor of about 6,000, and by up to 10¹⁰ or more, nearly all too low, as were all 7 at attractive centres.", "barriers": "Missed. The cross-sections' own had a value for only 11, which missed by 0.02 eV on average, or as much as their size. Of the 16 classical barriers on the curves, 8 were under 0.1 eV, and the rest were 0.12 to 2.3 eV. So a high barrier or a small cross-section here doesn't show that the real capture is slow."}, "known_error": "A random sample, of 69 levels of 25 defects, was repeated in HSE06 in a cell about twice as large, at one k-point. In gaps over 2 eV the levels moved by 0.3% of the gap on average, the relaxation energies by 1.5% of their mean and the barriers by 5% of theirs. In narrower gaps those were 1.3%, 7% and 27%, the last mostly in a few cases. Cross-sections typically moved under twofold, but at worst by over 10⁵ (in Ge). By the later, fuller set of those repeats, about one in nine distances between the minima, and one in seven Huang–Rhys factors, moved by 10% or more. Searching 26 crossings in all coordinates changed their barriers by about 20% of their mean, and lowered 5 by over 0.1 eV. In a small cell, VASP's HSE06 repeated 172 sums of the two relaxation energies to 0.3% of their mean in the wider gaps, and to 0.5% in the narrower. In one more it ended in another electronic state, and was 55% higher. A barrier that rests on an extended curve is rough. Searching 61 defects again, with three times the random moves, found a lower state at 7 of their 183 stable charges (4%).", "definitions": "Q is the mass-weighted distance along the straight line from the higher charge's minimum (x = 0) to the lower's (x = 1). A charge's relaxation energy is its energy at the other's structure above its own minimum. Its phonon energy is from the cell's curvature along Q about that minimum, and its Huang–Rhys factor counts the phonons in its relaxation. A barrier on the curves is the least classical energy at which the two states meet, with the carrier at its band's edge. Tunnelling or a crossing off the line can make a real activation energy far lower, and a repulsive centre's field adds to it. Marcus's is (released − λ)²/4λ, for the mean relaxation energy λ, where the two are within twofold. A capture is inverted if it releases more than the final charge's relaxation energy. Light's energies are vertical ones, between the level and that band's edge. They're given where they lie in the gap and both charges keep the carrier on the defect, and don't show that it glows. A width is at half height, for a Gaussian. It takes one vibration along the line for all those in the cell, and so is narrower than they would give wherever soft and stiff ones both take part. A cross-section is for direct capture by many phonons alone, into one final structure, and is the coefficient over √(3kT/m), with the density-of-states mass. It leaves out capture through excited or hydrogen-like states, other vibrations, Auger capture and light, so a real one can be far larger. The carrier is taken to be in its band, though many oxides trap holes by themselves. A host's atom between the sites, with an empty site beside it, has sometimes just swung aside by about 1 Å, with its bonds whole. A small v is a vacancy.", "notes_with_values_in_HSE06_unless_they_name_another_method": ["In this host HSE06 traps a hole with no defect, about 0.11 eV from its band's edge. So a defect binds one only by as much as its level is deeper than that.", "Some of these results are doubtful; see the notes after them."], "band_gap_eV": {"HSE06": 5.72, "DD-r²SCAN": 6.58, "HISS": 6.58, "r²SCAN": 4.59}, "level_above_valence_band_eV": {"HSE06": 3.86, "DD-r²SCAN": 4.22, "HISS": 4.23, "r²SCAN": 3.24}, "distance_between_the_minima_u½Å": {"HSE06": 1.41, "DD-r²SCAN": 1.42, "HISS": 1.37, "r²SCAN": 1.36}, "longest_move_of_an_atom_Å": {"HSE06": 0.11, "DD-r²SCAN": 0.11, "HISS": 0.11, "r²SCAN": 0.1}, "part_of_each_relaxation_energy_from_ions_beyond_the_cell_eV": 0.28, "states": [{"charge": 1, "net_spin_μB": 0, "structure_in_HSE06": "One O lies between the sites, with 1 O at 1.45 Å, 2 Hf at 2.22 to 2.63 Å and 1 Ca at 2.27 Å. One Ca lies on a 7-fold site of Hf, with 7 O at 2.19 to 2.36 Å. One Nb lies on a 7-fold site of Hf, with 7 O at 1.92 to 2.27 Å. A 3-fold site of O is empty, 1.25 Å from the O, 2.16 Å from the Ca and 5.35 Å from the Nb.", "relaxation_energy_eV": {"HSE06": 0.92, "DD-r²SCAN": 0.96, "HISS": 1.0, "r²SCAN": 0.84}, "phonon_energy_meV": {"HSE06": 53, "DD-r²SCAN": 54, "HISS": 58, "r²SCAN": 51}, "Huang_Rhys_factor": {"HSE06": 15.0, "DD-r²SCAN": 16.0, "HISS": 16.0, "r²SCAN": 14.0}}, {"charge": 0, "net_spin_μB": 1, "structure_in_HSE06": "One O lies between the sites, with 1 O at 1.45 Å, 2 Hf at 2.20 to 2.69 Å and 1 Ca at 2.27 Å. One Ca lies on a 7-fold site of Hf, with 7 O at 2.20 to 2.37 Å. One Nb lies on a 7-fold site of Hf, with 7 O at 2.01 to 2.28 Å. A 3-fold site of O is empty, 1.19 Å from the O, 2.18 Å from the Ca and 5.34 Å from the Nb.", "relaxation_energy_eV": {"HSE06": 0.93, "DD-r²SCAN": 0.97, "HISS": 1.02, "r²SCAN": 0.79}, "phonon_energy_meV": {"HSE06": 51, "DD-r²SCAN": 53, "HISS": 56, "r²SCAN": 50}, "Huang_Rhys_factor": {"HSE06": 16.0, "DD-r²SCAN": 16.0, "HISS": 16.0, "r²SCAN": 14.0}}], "electron_capture": {"reaction": "Ca_Hf–Nb_Hf(+1) + e⁻ → Ca_Hf–Nb_Hf(0)", "centre": "attractive", "energy_released_eV": {"HSE06": 1.86, "DD-r²SCAN": 2.36, "HISS": 2.34, "r²SCAN": 1.35}, "barrier_rests_on_an_extended_curve_in": "HSE06 and DD-r²SCAN", "Marcus's_barrier_eV": {"HSE06": 0.24, "DD-r²SCAN": 0.51, "HISS": 0.44, "r²SCAN": 0.09}, "emitted_light_eV": {"HSE06": 0.93, "DD-r²SCAN": 1.39, "HISS": 1.33, "r²SCAN": 0.56}, "its_width_at_0_K_eV": {"HSE06": 0.56, "DD-r²SCAN": 0.58, "HISS": 0.6}, "absorbed_light_that_frees_the_carrier_eV": {"HSE06": 2.78, "DD-r²SCAN": 3.32, "HISS": 3.34, "r²SCAN": 2.19}, "doubts_on_the_cross_section": "An attractive centre often captures much faster through its hydrogen-like states.", "direct_multiphonon_cross_section_at_300_K_cm²": {"HSE06": 1.2e-15, "DD-r²SCAN": 9.9e-18, "HISS": 4e-17, "r²SCAN": 1.1e-14}, "its_range_among_the_hybrids_in_decades": 2.1, "in_HSE06": {"coupling_eV_per_u½Å": 0.053, "coupling_taken_at": "Ca_Hf–Nb_Hf(0)", "Sommerfeld_factor_at_300_K": 10.0, "coefficient_at_300_K_cm³_per_s": 1.2e-08, "cross_section_cm²": {"150 K": 1.4e-15, "450 K": 1.8e-15}, "its_activation_energy_near_300_K_eV": 0.01}}, "hole_capture": {"reaction": "Ca_Hf–Nb_Hf(0) + h⁺ → Ca_Hf–Nb_Hf(+1)", "centre": "neutral", "energy_released_eV": {"HSE06": 3.86, "DD-r²SCAN": 4.22, "HISS": 4.23, "r²SCAN": 3.24}, "barrier_on_the_curves_eV": {"HSE06": "over 2.5", "DD-r²SCAN": "over 2.5", "HISS": "over 2.5"}, "Marcus's_barrier_eV": {"HSE06": 2.33, "DD-r²SCAN": "over 2.5", "HISS": "over 2.5", "r²SCAN": 1.8}, "emitted_light_eV": {"HSE06": 2.94, "DD-r²SCAN": 3.26, "HISS": 3.23, "r²SCAN": 2.39}, "its_width_at_0_K_eV": {"HSE06": 0.55, "DD-r²SCAN": 0.57, "HISS": 0.59, "r²SCAN": 0.53}, "absorbed_light_that_frees_the_carrier_eV": {"HSE06": 4.79, "DD-r²SCAN": 5.19, "HISS": 5.25, "r²SCAN": 4.03}, "doubts_on_the_cross_section": "In HSE06 the capture releases over three times its relaxation energy, where one vibration gives far too little, and other routes usually take over.", "direct_multiphonon_cross_section_at_300_K_cm²": {"HSE06": "under 1e-24", "DD-r²SCAN": "under 1e-24", "HISS": "under 1e-24", "r²SCAN": "under 1e-24"}, "in_HSE06": {"coupling_eV_per_u½Å": 0.012, "coupling_taken_at": "Ca_Hf–Nb_Hf(+1)", "Sommerfeld_factor_at_300_K": 1.0}}, "agreement_between_methods": {"the_level_lies": {"in the gap's upper half": "HSE06, DD-r²SCAN, HISS and r²SCAN"}, "the_lower_barrier_on_the_curves_is": {"the electron's": "HSE06, DD-r²SCAN, HISS and r²SCAN"}, "the_electron's_capture_is": {"inverted": "HSE06, DD-r²SCAN, HISS and r²SCAN"}, "the_hole's_capture_is": {"inverted": "HSE06, DD-r²SCAN, HISS and r²SCAN"}, "range_of_λ_among_the_hybrids_as_percent_of_its_mean": 9}, "atoms_in_HSE06": {"orbital_that_takes_the_carrier": "By Löwdin's projections at x = 0.5 and one k-point, which can make like atoms differ, it has 75% on Nb1 (mostly d), and 1% on the half of the atoms that is furthest from the defect.", "bonds_and_near_distances_that_change_most_Å_from_+1_to_0": ["O6–Nb1 2.077 → 2.182", "O6–Hf4 2.290 → 2.198", "O3–Nb1 1.923 → 2.005", "O4–Nb1 1.953 → 2.034", "O5–Nb1 1.996 → 2.073", "Hf3–O3 2.221 → 2.144"], "columns": "atom | place at x = 0, in Å from the defect's middle | move to x = 1, in Å | moments at x = 0 and 1, in μB | Bader charges likewise", "nearest_atoms": ["O1 | 1.10 1.61 0.68 | 0.01 -0.02 -0.06 | 0.00 0.00 | -0.74 -0.74", "Ca1 | -0.02 -0.28 0.13 | -0.02 -0.02 -0.01 | 0.00 0.01 | 1.59 1.59", "Nb1 | -2.26 -2.71 -0.26 | 0.01 0.00 -0.03 | 0.00 0.77 | 2.95 2.56", "O2 | 1.03 0.80 1.87 | 0.01 0.02 -0.03 | 0.00 0.00 | -0.77 -0.77", "O3 | -3.39 -1.30 0.41 | 0.00 0.06 0.04 | 0.00 0.02 | -1.27 -1.32", "O4 | -3.85 -3.81 -0.55 | -0.04 -0.06 -0.03 | 0.00 0.03 | -1.29 -1.33", "O5 | -0.82 -1.78 -1.28 | 0.05 0.04 -0.09 | 0.00 0.02 | -1.33 -1.36", "O6 | -1.61 -4.18 1.06 | 0.00 -0.07 0.07 | 0.00 0.02 | -1.36 -1.38", "O7 | -3.02 -2.04 -2.10 | 0.00 0.01 -0.03 | 0.00 0.01 | -1.31 -1.32", "Hf1 | 2.96 2.48 -0.15 | 0.00 0.00 0.00 | 0.00 0.00 | 2.77 2.76", "O8 | -1.22 -1.78 1.38 | 0.02 0.01 0.02 | 0.00 0.01 | -1.36 -1.37", "O9 | 1.92 -1.24 0.48 | 0.00 0.01 -0.01 | 0.00 0.00 | -1.36 -1.36", "O10 | -1.16 -4.29 -1.46 | 0.02 -0.02 -0.01 | 0.00 0.01 | -1.38 -1.39", "Hf2 | 0.35 2.10 -2.58 | 0.00 0.00 0.00 | 0.00 0.00 | 2.74 2.73", "Hf3 | -2.64 -0.54 2.36 | -0.01 -0.01 -0.01 | 0.00 0.01 | 2.78 2.77", "Hf4 | -2.65 -5.76 2.34 | 0.01 0.00 0.00 | 0.00 0.00 | 2.77 2.77"]}, "curves_in_HSE06": {"columns": "x | Q in u½Å | the cell's energy in eV above its own minimum, of Ca_Hf–Nb_Hf(+1) | of Ca_Hf–Nb_Hf(0). Brackets mark a point that the curve leaves out, as one charge's electrons are changing their state there or before it, and a dash one that wasn't obtained.", "points": ["-1.88 | -2.66 | 2.615 | –", "-1.40 | -1.98 | 1.412 | –", "-0.94 | -1.32 | 0.610 | (1.999)", "-0.46 | -0.65 | 0.146 | 1.378", "0.00 | 0.00 | 0.000 | 0.642", "0.25 | 0.35 | 0.041 | 0.360", "0.50 | 0.71 | 0.163 | 0.159", "0.75 | 1.06 | 0.362 | 0.040", "1.00 | 1.41 | 0.636 | 0.000", "1.47 | 2.08 | 1.350 | 0.138", "1.98 | 2.80 | 2.411 | 0.597", "2.50 | 3.54 | 3.799 | 1.398", "3.06 | 4.32 | 5.580 | 2.600"]}, "host_crystal": {"primitive_cell_Å": ["5.1136 0.0000 -0.0068", "0.0000 5.1816 0.0000", "-0.8647 0.0000 5.2237"], "supercell_matrix": [[-1, 2, -1], [1, 2, 1], [2, -1, -1]], "nearest_image_Å": 12.4, "means_over_directions_in_r²SCAN": {"optical_permittivity": 4.55, "static_permittivity": 17.6, "mean_longitudinal_optical_phonon_meV": 83}, "masses_of_one_band_and_valley_in_HSE06": {"electron": {"density_of_states": 1.6, "harmonic_mean": 1.3}, "hole": {"density_of_states": 3.1, "harmonic_mean": 2.7}}}, "notes_on_the_results": {"notes_with_values_in_HSE06_unless_they_name_another_method": ["This Ca_Hf–Nb_Hf(0) lies 2.63 eV above the lowest that was found at that charge, and so is metastable. The level between the two charges' lowest states is at 1.23 eV from the valence band's edge.", "Ca_Hf–Nb_Hf(0) is never the lowest charge (a negative U), by at least 0.26 eV: +1 and -1 are equal at 0.97 eV from the valence band's edge."]}, "run_times": ["HSE06 relaxation and search for lower electronic states in our DFT code, 4 runs (144 atoms): 36 to 94 s each on one H100.", "HSE06 in our DFT code: both charges' relaxations, the points of both curves, and the searches for lower electronic states (144 atoms): 298 s on one H100.", "HSE06 relaxation of the perfect supercell, and band edges in the primitive cell, in our DFT code (144 atoms): 19 s on one H200.", "HSE06 electron–phonon couplings with the band edges in our DFT code (144 atoms): 179 s on one H100.", "DD-r²SCAN in our DFT code: both charges' relaxations, the points of both curves, and the searches for lower electronic states (144 atoms): 322 s on one H100.", "DD-r²SCAN relaxation of the perfect supercell, and band edges in the primitive cell, in our DFT code (144 atoms): 17 s on one H200.", "HISS in our DFT code: both charges' relaxations, the points of both curves, and the searches for lower electronic states (144 atoms): 354 s on one H100.", "HISS relaxation of the perfect supercell, and band edges in the primitive cell, in our DFT code (144 atoms): 49 s on one H200.", "r²SCAN in our DFT code: both charges' relaxations, the points of both curves, and the searches for lower electronic states (144 atoms): 1,474 s on 32 vCPUs (AMD EPYC 9755).", "r²SCAN relaxation of the perfect supercell, and band edges in the primitive cell, in our DFT code (144 atoms): 20 s on 32 vCPUs (AMD EPYC)."]}